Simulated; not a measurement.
{"title": "N in place of C, by its depth in H-covered diamond(001)-2×1", "sort": "surface segregation", "process": "epitaxy on diamond from the vapour, or its doping, pretreatment or contamination", "equation": "N (deep) + C (shallow) → N (shallow) + C (deep)", "surface": "H-covered diamond(001)-2×1: rows of dimers, eight to a cell. Each dangling bond bears H.", "series": [{"series": "surface segregation, as the crystal changes (dopant: N; face: (001)-2×1; cover: H)", "what_changes": "the crystal", "here": "diamond"}, {"series": "surface segregation, as the dopant changes (crystal: diamond; face: (001)-2×1; cover: H)", "what_changes": "the dopant", "here": "N"}, {"series": "surface segregation, as the face changes (dopant: N; crystal: diamond; cover: H)", "what_changes": "the face", "here": "(001)-2×1"}, {"series": "surface segregation, as the cover changes (dopant: N; crystal: diamond; face: (001)-2×1)", "what_changes": "the cover", "here": "H"}], "method": {"slab": "The slab has 14 atomic layers, and was built at the bulk's r²SCAN+rVV10 lattice constants. Its lowest two layers are held, as is the underside's ending of H on dimers. The top's reconstruction and cover were chosen, and weren't tested against others. The dopant was relaxed from the lattice's sites, and from those with four neighbours in the lattice also with one bond stretched. No other form, such as an interstitial, was searched for. For this record DFT relaxed all but the 48 held atoms of the slab's 256 (C₂₂₃H₃₂N), in a periodic cell of 10.06 by 10.06 Å at 90° (1.01 nm²) that is 25 Å high.", "dft": "Plane-wave PAW DFT in our DFT code, with a cutoff of 510 eV (around which the plane waves fade out), a 2×2 mesh of k-points shifted from Γ by 0.5 and 0.5 of a step, Gaussian smearing of 0.02 eV and a dipole correction. Each gas is one molecule in a box, at the same cutoff. Structures were converged on r²SCAN+rVV10's own forces, to 0.03 eV/Å unless a doubt says otherwise, by our optimiser, in which a learned potential only chooses the next point. Each energy is then a single point with a search for lower electronic states, magnetic ones included. The values in HSE06-D3(BJ), rev-vdW-DF2, RPBE and ωB97M-V are such single points on r²SCAN+rVV10's structures, and not those methods' own minima or saddles. RPBE has no dispersion term, so can put a state that dispersion binds, as it does a large adsorbed molecule, far too high.", "search": "Each slab was relaxed by DFT from the built lattice, with no search for rebuilt forms, so a lower form may exist. DFT also began from forms that like cases had found."}, "known_errors": ["This sort of step missed our check against measurements. Against 6 measured segregation enthalpies on Si(001) and Ge(001), r²SCAN+rVV10 was off by 0.29 eV on average (53% of their mean size), and too low in 4. On the same structures the error was 0.30 eV (53%) in HSE06-D3(BJ), 0.26 eV (47%) in rev-vdW-DF2, 0.28 eV (51%) in RPBE. Of 9 differences over 0.3 eV between those cases, r²SCAN+rVV10 had the right sign in 8, and was off by 0.39 eV (72%) on average. The references are all one laboratory's, from growth that may not have reached equilibrium, and no compound was checked.", "On our structures, mostly of non-metals, VASP's single points repeated 133 of r²SCAN+rVV10's barriers to 0.008 eV on average (1% of their mean size), and 159 reaction energies to 0.012 eV (1%). A finer k-mesh moved such values by under 0.01 eV on average (under 1%), and by 0.17 eV at most.", "Segregation energies can depend more on the k-mesh than that average, where the dopant gives a carrier. A dopant can also give its carrier to the surface's own states, and its energy then needn't have levelled off by the deep reference's layer.", "Energies are electronic ones, extrapolated to no smearing, with no zero-point, thermal or entropy terms and no spin–orbit coupling. They hold for this slab and coverage, and the slab's size wasn't varied for this case."], "doubts": ["Some of these results are doubtful; see the notes after them."], "values": [{"quantity": "segregation energy to the top atomic layer", "definition": "The neutral slab's energy with the N atom there, less that with it in the ninth atomic layer, so it's negative where the shallower site is favoured. There is one N atom to 101 Å² of the face, so neither state is the dilute bulk's. In a covered site the N atom starts bonded to that site's H. A state whose carrier was spread out was also relaxed from the structure and moments of one in which it's trapped.", "eV": {"r²SCAN+rVV10": -1.91, "HSE06-D3(BJ)": -1.92, "rev-vdW-DF2": -1.79, "RPBE": -1.75}, "agreement": "The slab's 3 methods with dispersion agree on the sign, and span 0.13 eV, or 7% of r²SCAN+rVV10's value. RPBE, without dispersion, has the same sign as r²SCAN+rVV10."}, {"quantity": "segregation energy to the second atomic layer"}, {"quantity": "segregation energy to the third atomic layer (between the dimer rows)"}, {"quantity": "segregation energy to the third atomic layer (under a dimer row)"}, {"quantity": "segregation energy to the fourth atomic layer (between the dimer rows)"}, {"quantity": "segregation energy to the fourth atomic layer (under a dimer row)"}, {"quantity": "segregation energy to the sixth atomic layer"}, {"quantity": "segregation energy to the top atomic layer, with that site's H gone to the gas as ½ H₂", "definition": "The energy of the slab with a bare N atom in its top layer and of half a H₂ molecule, less that of the wholly covered slab with the N atom in the ninth atomic layer.", "eV": {"r²SCAN+rVV10": -2.58, "HSE06-D3(BJ)": -2.71, "rev-vdW-DF2": -2.69, "RPBE": -2.82}, "agreement": "The slab's 3 methods with dispersion agree on the sign, and span 0.13 eV, or 5% of r²SCAN+rVV10's value. RPBE, without dispersion, has the same sign as r²SCAN+rVV10."}], "notes": ["HSE06-D3(BJ)'s values are less sure, since the program warned of the state “N in the fourth atomic layer (under a dimer row)” (density in vacuum, gap may close).", "rev-vdW-DF2's values are less sure, since the program warned of the state “N in the fourth atomic layer (under a dimer row)” and the state “N in the sixth atomic layer” (density in vacuum).", "RPBE's values are less sure, since the program warned of the state “N in the fourth atomic layer (under a dimer row)” and the state “N in the sixth atomic layer” (density in vacuum)."], "states": {"about": "All of these are r²SCAN+rVV10's, unless a key names another method. An atom's number is its place in the cell, and a bonded neighbour is any atom within about 1.3 times the sum of the covalent radii, which at a saddle can be a mere contact. Atoms' moments are Hirshfeld's. A slab's gap and edges are those of the whole thin slab at its k-points, surface states and underside included, so they aren't the material's own. Those points omit Γ, so they can overstate even the slab's gap, and serve only to compare states. Where a molecule has no bound empty level, its LUMO is a state of its box. The dipole is the whole cell's, and is positive where its positive end is on top.", "each": [{"state": "N in the top atomic layer", "formula": "C₂₂₃H₃₂N", "forms_relaxed_by_dft": 3, "bonded_neighbours_Å": {"N6": "H255 1.01, C26 1.47, C22 1.47"}, "bader_charges_e": {"N6": -1.02}, "moments_muB": {"cell": 1.0, "C7": 0.57}, "gap_eV": {"r²SCAN+rVV10": 2.3, "HSE06-D3(BJ)": 2.93}, "band_edges_from_the_vacuum_eV": {"r²SCAN+rVV10": {"highest_filled": -2.9, "lowest_empty": -0.6}, "HSE06-D3(BJ)": {"highest_filled": -3.32, "lowest_empty": -0.39}}, "dipole_e_Å": 0.09, "positions_Å": "N6 3.86 3.77 18.42; C22 3.82 2.54 17.61; C26 3.82 5.00 17.61; H255 3.12 3.77 19.11"}, {"state": "N in the second atomic layer", "formula": "C₂₂₃H₃₂N", "forms_relaxed_by_dft": 2, "bonded_neighbours_Å": {"N22": "C2 1.46, C39 1.47, C38 1.49"}, "bader_charges_e": {"N22": -0.99}, "moments_muB": {"cell": 1.0, "C6": 0.54, "N22": 0.14}, "gap_eV": {"r²SCAN+rVV10": 1.9, "HSE06-D3(BJ)": 2.22}, "band_edges_from_the_vacuum_eV": {"r²SCAN+rVV10": {"highest_filled": -2.22, "lowest_empty": -0.32}, "HSE06-D3(BJ)": {"highest_filled": -2.63, "lowest_empty": -0.41}}, "dipole_e_Å": 0.03, "positions_Å": "C2 4.16 1.27 18.34; N22 3.81 2.40 17.49; C38 2.52 2.47 16.76; C39 5.00 2.52 16.62"}, {"state": "N in the third atomic layer (between the dimer rows)", "formula": "C₂₂₃H₃₂N", "forms_relaxed_by_dft": 2, "bonded_neighbours_Å": {"N38": "C54 1.48, C21 1.48, C50 1.48"}, "bader_charges_e": {"N38": -0.95}, "moments_muB": {"cell": 1.0, "C22": 0.48, "N38": 0.19}, "gap_eV": {"r²SCAN+rVV10": 1.43, "HSE06-D3(BJ)": 1.71}, "band_edges_from_the_vacuum_eV": {"r²SCAN+rVV10": {"highest_filled": -1.71, "lowest_empty": -0.28}, "HSE06-D3(BJ)": {"highest_filled": -2.1, "lowest_empty": -0.39}}, "dipole_e_Å": 0.04, "positions_Å": "C21 1.13 2.52 17.51; N38 2.34 2.52 16.65; C50 2.48 1.27 15.85; C54 2.48 3.76 15.85"}, {"state": "N in the third atomic layer (under a dimer row)", "formula": "C₂₂₃H₃₂N", "forms_relaxed_by_dft": 2, "bonded_neighbours_Å": {"N39": "C23 1.45, C51 1.46, C55 1.46"}, "bader_charges_e": {"N39": -1.06}, "moments_muB": {"cell": 1.0, "C22": 0.53, "N39": 0.12}, "gap_eV": {"r²SCAN+rVV10": 2.0, "HSE06-D3(BJ)": 2.34}, "band_edges_from_the_vacuum_eV": {"r²SCAN+rVV10": {"highest_filled": -2.36, "lowest_empty": -0.36}, "HSE06-D3(BJ)": {"highest_filled": -2.75, "lowest_empty": -0.41}}, "dipole_e_Å": 0.03, "positions_Å": "C23 6.16 2.52 17.55; N39 5.14 2.52 16.51; C51 5.05 1.28 15.75; C55 5.05 3.75 15.75"}, {"state": "N in the fourth atomic layer (between the dimer rows)", "formula": "C₂₂₃H₃₂N", "forms_relaxed_by_dft": 2, "bonded_neighbours_Å": {"N54": "C70 1.48, C69 1.48, C42 1.50"}, "bader_charges_e": {"N54": -0.97}, "moments_muB": {"cell": 1.0, "C38": 0.5, "N54": 0.16}, "gap_eV": {"r²SCAN+rVV10": 1.39, "HSE06-D3(BJ)": 1.66}, "band_edges_from_the_vacuum_eV": {"r²SCAN+rVV10": {"highest_filled": -1.69, "lowest_empty": -0.3}, "HSE06-D3(BJ)": {"highest_filled": -2.06, "lowest_empty": -0.4}}, "dipole_e_Å": 0.05, "positions_Å": "C42 2.52 5.03 16.74; N54 2.52 3.92 15.72; C69 1.29 3.81 14.90; C70 3.74 3.81 14.90"}, {"state": "N in the fourth atomic layer (under a dimer row)", "formula": "C₂₂₃H₃₂N", "forms_relaxed_by_dft": 3, "bonded_neighbours_Å": {"N55": "C39 1.53, C43 1.53, C71 1.53, C70 1.53"}, "bader_charges_e": {"N55": -0.95}, "moments_muB": {"cell": 1.0}, "gap_eV": {"r²SCAN+rVV10": 0.12, "HSE06-D3(BJ)": 0.03}, "band_edges_from_the_vacuum_eV": {"r²SCAN+rVV10": {"highest_filled": -2.39, "lowest_empty": -2.27}}, "dipole_e_Å": -0.32, "positions_Å": "C39 5.03 2.50 16.62; C43 5.03 5.04 16.62; N55 5.03 3.77 15.77; C70 3.75 3.77 14.92; C71 6.31 3.77 14.92"}, {"state": "N in the sixth atomic layer", "formula": "C₂₂₃H₃₂N", "forms_relaxed_by_dft": 2, "bonded_neighbours_Å": {"N86": "C102 1.47, C66 1.47, C103 1.48"}, "bader_charges_e": {"N86": -1.01}, "moments_muB": {"cell": 1.0, "C70": 0.45, "N86": 0.18}, "gap_eV": {"r²SCAN+rVV10": 0.92, "HSE06-D3(BJ)": 1.15}, "band_edges_from_the_vacuum_eV": {"r²SCAN+rVV10": {"highest_filled": -1.22, "lowest_empty": -0.3}, "HSE06-D3(BJ)": {"highest_filled": -1.55, "lowest_empty": -0.4}}, "dipole_e_Å": 0.03, "positions_Å": "C66 3.76 1.25 14.88; N86 3.77 2.35 13.91; C102 2.53 2.48 13.13; C103 5.02 2.48 13.13"}, {"state": "N in the ninth atomic layer", "formula": "C₂₂₃H₃₂N", "forms_relaxed_by_dft": 2, "bonded_neighbours_Å": {"N134": "C118 1.46, C154 1.47, C150 1.47"}, "bader_charges_e": {"N134": -1.02}, "moments_muB": {"cell": 1.0, "C119": 0.45, "N134": 0.18}, "gap_eV": {"r²SCAN+rVV10": 1.03, "HSE06-D3(BJ)": 1.25}, "band_edges_from_the_vacuum_eV": {"r²SCAN+rVV10": {"highest_filled": -1.31, "lowest_empty": -0.28}, "HSE06-D3(BJ)": {"highest_filled": -1.64, "lowest_empty": -0.39}}, "dipole_e_Å": 0.04, "positions_Å": "C118 2.51 3.77 12.22; N134 3.59 3.77 11.23; C150 3.73 2.53 10.46; C154 3.73 5.01 10.46"}, {"state": "N in the top atomic layer, without that site's H", "formula": "C₂₂₃H₃₁N", "forms_relaxed_by_dft": 1, "bonded_neighbours_Å": {"N6": "C22 1.51, C26 1.51, C7 1.59"}, "bader_charges_e": {"N6": -0.88}, "gap_eV": {"r²SCAN+rVV10": 3.88, "HSE06-D3(BJ)": 4.22}, "band_edges_from_the_vacuum_eV": {"r²SCAN+rVV10": {"highest_filled": -4.24, "lowest_empty": -0.35}, "HSE06-D3(BJ)": {"highest_filled": -4.68, "lowest_empty": -0.46}}, "dipole_e_Å": -0.02, "positions_Å": "N6 4.20 3.77 18.40; C7 5.79 3.77 18.39; C22 3.88 2.54 17.59; C26 3.88 5.01 17.59"}, {"state": "H₂ in the gas", "formula": "H₂", "bonded_neighbours_Å": {"H1": "H2 0.74"}, "bader_charges_e": {"H1": 0.0}, "homo_lumo_gap_eV": {"r²SCAN+rVV10": 10.91, "HSE06-D3(BJ)": 11.48}}]}, "notes_on_the_results": {"doubts": ["In at least one state a carrier lies partly on the slab's held underside, so the energies may differ from a thick crystal's.", "The slab is bonded otherwise in the state “N in the top atomic layer” than in “N in the ninth atomic layer” (N6–C7 parted), so the energy between them includes that rebuilding.", "The slab is bonded otherwise in the state “N in the second atomic layer” than in “N in the ninth atomic layer” (C6–N22 parted), so the energy between them includes that rebuilding.", "The slab is bonded otherwise in the state “N in the third atomic layer (between the dimer rows)” than in “N in the ninth atomic layer” (C22–N38 parted), so the energy between them includes that rebuilding.", "The slab is bonded otherwise in the state “N in the third atomic layer (under a dimer row)” than in “N in the ninth atomic layer” (C22–N39 parted), so the energy between them includes that rebuilding.", "The slab is bonded otherwise in the state “N in the fourth atomic layer (between the dimer rows)” than in “N in the ninth atomic layer” (C38–N54 parted), so the energy between them includes that rebuilding.", "The program warned of the electronic state or energy of the state “N in the fourth atomic layer (under a dimer row)” (density in vacuum)."]}, "run_times": ["r²SCAN+rVV10 relaxation in our DFT code, with the learned potential PET-MAD choosing the steps, 19 runs (255 to 256 atoms): 135 to 1,604 s each on 16 vCPUs (AMD EPYC, AMD EPYC 9755, Intel Xeon).", "r²SCAN+rVV10 single point in our DFT code, with a search for lower electronic states, 19 runs (255 to 256 atoms): 151 to 1,074 s each on 16 vCPUs (AMD EPYC, AMD EPYC 9755, Intel Xeon, Intel Xeon 6975P-C).", "r²SCAN+rVV10 relaxation of a molecule in our DFT code, with the learned potential PET-MAD choosing the steps (2 atoms): 15 s on 8 vCPUs (AMD EPYC).", "r²SCAN+rVV10 single point of a molecule in our DFT code, with a search for lower electronic states (2 atoms): 18 s on 8 vCPUs (AMD EPYC).", "rev-vdW-DF2 single point in our DFT code, with a search for lower electronic states, 9 runs (255 to 256 atoms): 96 to 741 s each on 16 vCPUs (AMD EPYC, AMD EPYC 9755, Intel Xeon, Intel Xeon 6975P-C).", "RPBE single point in our DFT code, with a search for lower electronic states, 9 runs (255 to 256 atoms): 147 to 1,533 s each on 16 vCPUs (AMD EPYC, AMD EPYC 9755, Intel Xeon).", "HSE06-D3(BJ) single point in our DFT code, with a search for lower electronic states, 9 runs (255 to 256 atoms): 22 to 46 s each on one H100.", "ωB97M-V single point in our DFT code, with a search for lower electronic states, 6 runs (255 to 256 atoms): 53 to 66 s each on one H100.", "rev-vdW-DF2 single point of a molecule in our DFT code, with a search for lower electronic states (2 atoms): 9 s on 8 vCPUs (AMD EPYC).", "RPBE single point of a molecule in our DFT code, with a search for lower electronic states (2 atoms): 6 s on 8 vCPUs (AMD EPYC).", "HSE06-D3(BJ) single point of a molecule in our DFT code, with a search for lower electronic states (2 atoms): 9 s on 8 vCPUs (AMD EPYC).", "ωB97M-V single point of a molecule in our DFT code, with a search for lower electronic states (2 atoms): 22 s on 8 vCPUs (AMD EPYC)."]}